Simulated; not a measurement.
{"title": "Sc in place of Al, by its depth in AlN(0001)-2×2 with Al adatoms", "sort": "surface segregation", "process": "epitaxy on AlN from the vapour, or its doping, pretreatment or contamination", "equation": "Sc (deep) + Al (shallow) → Sc (shallow) + Al (deep)", "surface": "AlN(0001)-2×2 with Al adatoms: the face that ends in Al, with one adatom over a second-layer atom (the T4 site) and one rest atom in each 2×2 unit. It is clean.", "series": [{"series": "surface segregation, as the dopant changes (its sublattice: cation sites; crystal: AlN; face: (0001)-2×2 with metal adatoms; cover: none)", "what_changes": "the dopant", "here": "Sc"}, {"series": "surface segregation, as the crystal changes (dopant: Sc; its sublattice: cation sites; face: (0001)-2×2 with metal adatoms; cover: none)", "what_changes": "the crystal", "here": "AlN"}, {"series": "surface segregation, as the face changes (dopant: Sc; its sublattice: cation sites; crystal: AlN; cover: none)", "what_changes": "the face", "here": "(0001)-2×2 with metal adatoms"}], "method": {"slab": "The slab has 10 atomic layers, and was built at the bulk's r²SCAN+rVV10 lattice constants. Its lowest two layers are held, as is the underside's ending of H on three dangling bonds in four and BF₃ on the fourth. The top's reconstruction and cover were chosen, and weren't tested against others. The dopant was relaxed from the lattice's sites. No other form, such as an interstitial, was searched for. For this record DFT relaxed all but the 45 held atoms of the slab's 144 (Al₆₂ScB₃N₆₀H₉F₉), in a periodic cell of 10.75 by 10.75 Å at 120° (1.00 nm²) that is 27.5 Å high.", "dft": "Plane-wave PAW DFT in our DFT code, with a cutoff of 570 eV (around which the plane waves fade out), a 2×2 mesh of k-points shifted from Γ by 0.5 and 0.5 of a step, Gaussian smearing of 0.02 eV and a dipole correction. Structures were converged on r²SCAN+rVV10's own forces, to 0.03 eV/Å unless a doubt says otherwise, by our optimiser, in which a learned potential only chooses the next point. Each energy is then a single point with a search for lower electronic states, magnetic ones included. The values in HSE06-D3(BJ), rev-vdW-DF2, RPBE and ωB97M-V are such single points on r²SCAN+rVV10's structures, and not those methods' own minima or saddles. RPBE has no dispersion term, so can put a state that dispersion binds, as it does a large adsorbed molecule, far too high.", "search": "Each slab was relaxed by DFT from the built lattice, with no search for rebuilt forms, so a lower form may exist."}, "known_errors": ["This sort of step missed our check against measurements. Against 6 measured segregation enthalpies on Si(001) and Ge(001), r²SCAN+rVV10 was off by 0.29 eV on average (53% of their mean size), and too low in 4. On the same structures the error was 0.30 eV (53%) in HSE06-D3(BJ), 0.26 eV (47%) in rev-vdW-DF2, 0.28 eV (51%) in RPBE. Of 9 differences over 0.3 eV between those cases, r²SCAN+rVV10 had the right sign in 8, and was off by 0.39 eV (72%) on average. The references are all one laboratory's, from growth that may not have reached equilibrium, and no compound was checked.", "On our structures, mostly of non-metals, VASP's single points repeated 133 of r²SCAN+rVV10's barriers to 0.008 eV on average (1% of their mean size), and 159 reaction energies to 0.012 eV (1%). A finer k-mesh moved such values by under 0.01 eV on average (under 1%), and by 0.17 eV at most.", "Segregation energies can depend more on the k-mesh than that average, where the dopant gives a carrier. A dopant can also give its carrier to the surface's own states, and its energy then needn't have levelled off by the deep reference's layer.", "Energies are electronic ones, extrapolated to no smearing, with no zero-point, thermal or entropy terms and no spin–orbit coupling. They hold for this slab and coverage, and the slab's size wasn't varied for this case."], "doubts": ["Some of these results are doubtful; see the notes after them."], "values": [{"quantity": "segregation energy to an adatom's place", "definition": "The neutral slab's energy with the Sc atom there, less that with it in the fifth atomic layer, so it's negative where the shallower site is favoured. There is one Sc atom to 100 Å² of the face, so neither state is the dilute bulk's. Where a layer has several such sites, the lowest counts.", "eV": {"r²SCAN+rVV10": 0.64, "HSE06-D3(BJ)": 0.76, "rev-vdW-DF2": 0.58, "RPBE": 0.44, "ωB97M-V": 0.41}, "agreement": "The slab's 4 methods with dispersion agree on the sign, and span 0.35 eV, or 55% of r²SCAN+rVV10's value. RPBE, without dispersion, has the same sign as r²SCAN+rVV10."}, {"quantity": "segregation energy to the top atomic layer (a site that bears an adatom)", "definition": "As for the value before, at this site.", "eV": {"r²SCAN+rVV10": -0.47, "HSE06-D3(BJ)": -0.35, "rev-vdW-DF2": -0.43, "RPBE": -0.47, "ωB97M-V": -0.37}, "agreement": "The slab's 4 methods with dispersion agree on the sign, and span 0.12 eV, or 26% of r²SCAN+rVV10's value. RPBE, without dispersion, has the same sign as r²SCAN+rVV10."}, {"quantity": "segregation energy to the top atomic layer (a threefold site)", "definition": "As for the value before, at this site.", "eV": {"r²SCAN+rVV10": -1.78, "HSE06-D3(BJ)": -1.67, "rev-vdW-DF2": -1.57, "RPBE": -1.66, "ωB97M-V": -1.72}, "agreement": "The slab's 4 methods with dispersion agree on the sign, and span 0.21 eV, or 12% of r²SCAN+rVV10's value. RPBE, without dispersion, has the same sign as r²SCAN+rVV10."}, {"quantity": "segregation energy to the third atomic layer", "definition": "As for the value before, at this site.", "eV": {"r²SCAN+rVV10": -0.05, "HSE06-D3(BJ)": 0.01, "rev-vdW-DF2": -0.06, "RPBE": -0.07, "ωB97M-V": 0.01}, "agreement": "The slab's 4 methods with dispersion lie on both sides of zero, and span 0.07 eV. RPBE, without dispersion, has the same sign as r²SCAN+rVV10."}], "notes": ["ωB97M-V's values are less sure, since the program warned of the state “Sc in the top atomic layer (a site that bears an adatom)” (excitonic instability)."], "states": {"about": "All of these are r²SCAN+rVV10's, unless a key names another method. An atom's number is its place in the cell, and a bonded neighbour is any atom within about 1.3 times the sum of the covalent radii, which at a saddle can be a mere contact. Bader's charges are left out where their basins were doubtful, and on a slab with covalent bonds between like atoms, where their signs can mislead. Löwdin's are on another scale, and are too positive by the electrons that their orbitals miss, as their mean shows. A slab's gap and edges are those of the whole thin slab at its k-points, surface states and underside included, so they aren't the material's own. Those points omit Γ, so they can overstate even the slab's gap, and serve only to compare states. The dipole is the whole cell's, and is positive where its positive end is on top.", "each": [{"state": "Sc in an adatom's place", "formula": "Al₆₂ScB₃N₆₀H₉F₉", "forms_relaxed_by_dft": 1, "bonded_neighbours_Å": {"Sc143": "Al1 2.83, Al4 2.83, Al6 2.83"}, "loewdin_charges_e": {"Sc143": 0.84, "mean of all atoms": 0.04}, "gap_eV": {"r²SCAN+rVV10": 1.21, "HSE06-D3(BJ)": 1.75}, "band_edges_from_the_vacuum_eV": {"r²SCAN+rVV10": {"highest_filled": -3.55, "lowest_empty": -2.34}, "HSE06-D3(BJ)": {"highest_filled": -3.72, "lowest_empty": -1.97}}, "dipole_e_Å": 1.06, "positions_Å": "Al1 3.62 0.06 18.69; Al4 6.21 1.55 18.69; Al6 3.62 3.05 18.69; Sc143 4.48 1.55 20.93"}, {"state": "Sc in the top atomic layer (a site that bears an adatom)", "formula": "Al₆₂ScB₃N₆₀H₉F₉", "forms_relaxed_by_dft": 1, "bonded_neighbours_Å": {"Sc6": "N16 2.07, N20 2.08, N17 2.08, Al143 2.86"}, "loewdin_charges_e": {"Sc6": 1.18, "mean of all atoms": 0.03}, "gap_eV": {"r²SCAN+rVV10": 1.2, "HSE06-D3(BJ)": 1.55}, "band_edges_from_the_vacuum_eV": {"r²SCAN+rVV10": {"highest_filled": -4.22, "lowest_empty": -3.01}, "HSE06-D3(BJ)": {"highest_filled": -4.34, "lowest_empty": -2.79}}, "dipole_e_Å": 0.61, "positions_Å": "Sc6 3.60 3.08 18.90; N16 4.51 1.50 17.93; N17 1.71 3.11 18.02; N20 4.52 4.73 18.02; Al143 4.76 1.07 20.58"}, {"state": "Sc in the top atomic layer (a threefold site)", "formula": "Al₆₂ScB₃N₆₀H₉F₉", "forms_relaxed_by_dft": 1, "bonded_neighbours_Å": {"Sc3": "N15 2.11, N13 2.11, N17 2.11"}, "loewdin_charges_e": {"Sc3": 1.32, "mean of all atoms": 0.03}, "gap_eV": {"r²SCAN+rVV10": 1.6, "HSE06-D3(BJ)": 1.99}, "band_edges_from_the_vacuum_eV": {"r²SCAN+rVV10": {"highest_filled": -4.45, "lowest_empty": -2.85}, "HSE06-D3(BJ)": {"highest_filled": -4.6, "lowest_empty": -2.6}}, "dipole_e_Å": 0.67, "positions_Å": "Sc3 0.90 1.55 19.00; N13 1.82 -0.05 17.99; N15 -0.96 1.55 17.99; N17 1.82 3.16 17.99"}, {"state": "Sc in the third atomic layer", "formula": "Al₆₂ScB₃N₆₀H₉F₉", "forms_relaxed_by_dft": 2, "bonded_neighbours_Å": {"Sc29": "N42 2.05, N43 2.05, N39 2.06, N17 2.10"}, "loewdin_charges_e": {"Sc29": 1.19, "mean of all atoms": 0.03}, "gap_eV": {"r²SCAN+rVV10": 1.43, "HSE06-D3(BJ)": 1.8}, "band_edges_from_the_vacuum_eV": {"r²SCAN+rVV10": {"highest_filled": -4.41, "lowest_empty": -2.97}, "HSE06-D3(BJ)": {"highest_filled": -4.56, "lowest_empty": -2.75}}, "dipole_e_Å": 0.62, "positions_Å": "N17 1.78 3.08 18.27; Sc29 1.80 3.12 16.17; N39 0.84 1.45 15.47; N42 3.72 3.11 15.43; N43 0.84 4.77 15.43"}, {"state": "Sc in the fifth atomic layer", "formula": "Al₆₂ScB₃N₆₀H₉F₉", "forms_relaxed_by_dft": 2, "bonded_neighbours_Å": {"Sc51": "N65 2.05, N63 2.05, N61 2.05, N39 2.10"}, "loewdin_charges_e": {"Sc51": 1.2, "mean of all atoms": 0.03}, "gap_eV": {"r²SCAN+rVV10": 1.49, "HSE06-D3(BJ)": 1.87}, "band_edges_from_the_vacuum_eV": {"r²SCAN+rVV10": {"highest_filled": -4.45, "lowest_empty": -2.96}, "HSE06-D3(BJ)": {"highest_filled": -4.6, "lowest_empty": -2.73}}, "dipole_e_Å": 0.55, "positions_Å": "N39 0.90 1.55 15.74; Sc51 0.90 1.55 13.65; N61 1.86 -0.11 12.93; N63 -1.03 1.55 12.94; N65 1.86 3.21 12.94"}]}, "notes_on_the_results": {"doubts": ["As DFT relaxed the state “Sc in an adatom's place”, N16–Sc143 parted."]}, "run_times": ["r²SCAN+rVV10 relaxation in our DFT code, with the learned potential PET-MAD choosing the steps, 7 runs (144 atoms): 73 to 185 s each on 16 vCPUs (AMD EPYC, Intel Xeon).", "r²SCAN+rVV10 single point in our DFT code, with a search for lower electronic states, 7 runs (144 atoms): 200 to 601 s each on 16 vCPUs (AMD EPYC, Intel Xeon).", "rev-vdW-DF2 single point in our DFT code, with a search for lower electronic states, 5 runs (144 atoms): 93 to 333 s each on 16 vCPUs (AMD EPYC, Intel Xeon).", "RPBE single point in our DFT code, with a search for lower electronic states, 5 runs (144 atoms): 103 to 216 s each on 16 vCPUs (AMD EPYC, Intel Xeon).", "HSE06-D3(BJ) single point in our DFT code, with a search for lower electronic states, 5 runs (144 atoms): 743 to 1,278 s each on 16 vCPUs (AMD EPYC, Intel Xeon).", "ωB97M-V single point in our DFT code, with a search for lower electronic states, 5 runs (144 atoms): 3,297 to 8,047 s each on 16 vCPUs (AMD EPYC, Intel Xeon, Intel Xeon 6975P-C)."]}